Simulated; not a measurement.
{"material": "amorphous SiO₂/largely crystalline HfO₂ with an oxide layer of 75% Ho and 25% Ce", "family": "dipole layers between amorphous silica and largely crystalline hafnia", "design": {"dopant": "Ho", "codopant": "Ce", "share": 25}, "added_cations_1e14_per_cm2": {"Ce": 1.81, "Ho": 5.44}, "method": "Learned potentials made this structure. NEP89 quenched the two films, and PET-MAD relaxed them, and then, with every mass set to 25 u, melted the middle of the stack at 5000 K, held it at 3200 K for 4.5 ps, cooled it to 1400 K in 9 ps and then to 100 K, and relaxed it. r²SCAN in our DFT code at 500 eV (PAW, Γ point, dipole correction) then relaxed it for up to 12 steps, towards 0.12 eV/Å. Atoms tagged 0 stayed where the potentials put them, and those tagged 2 moved as one body. The undoped stacks' and crystalline oxides' values were calculated beforehand in our DFT code, with the same PAW files. A threshold shift is the vacuum step of a blank, which is the same stack with a layer of HfO₂, less this stack's. The learned potential is poor for open 4f shells, so it melted Y in place of Ho, and only the DFT relaxation tells the two apart. There Ho is trivalent, with its 4f electrons held in the core, so their levels are left out of the gap.", "check_against_measurements": "This method missed its check: for six elements, differences between mean shifts were 0.32 V off, where 0.25 was allowed and predicting no change gives 0.44. That supports a large change's direction, and not its size. The other quantities are unchecked. No measured shift was compared for Ce. No measured shift was compared for Ho.", "limits": "There is no silicon channel, gate metal or fixed charge, and the layer was put at the interface by hand. The potentials have no explicit long-range electrostatics. PET-MAD's energies favour large dipoles more than r²SCAN's do, so it probably exaggerates differences between layers. The slab's free faces can set its gap. The melt's height is fixed by an assumed volume for each oxide, which the added thickness mostly repeats.", "note": "This is one small glass. Its step scatters from glass to glass by 0.6 to 1.2 V, depending on the layer, so only the mean of many is a prediction. A state's shares are as our DFT code divides it among the atoms, and another division would give other shares.", "caution": "Some of these results are doubtful; see the notes after them.", "zero_of_the_shifts": "The blank only adds HfO₂ to HfO₂, which should shift nothing, yet its vacuum step lies 0.26 ± 0.05 V from that of the stack with no layer, for an unknown cause. So the zero of these shifts is unsure by about that much, and those from the blank were mostly more negative than the measured ones.", "threshold_shift_of_all_cells_V": {"mean": -0.411, "standard_error": 0.067, "cells": 126, "mean_from_the_stack_with_no_layer": -0.133}, "r2SCAN": {"vacuum_step_hafnia_less_silica_eV": -1.319, "slab_gap_eV": 1.277, "highest_filled_state_shares": {"O": 0.94, "Si": 0.0, "Hf": 0.06, "Ho": 0.0, "Ce": 0.0}, "lowest_empty_state_shares": {"O": 0.04, "Si": 0.0, "Hf": 0.0, "Ho": 0.0, "Ce": 0.96}, "threshold_shift_V": 0.043, "largest_force_left_eV_per_angstrom": 0.111, "dopants": {"Ce": {"effective_coordination_number": 4.55, "oxygen_bond_angstrom": 2.198, "share_of_its_oxygens_on_Si": 0.89, "share_of_its_oxygens_on_Hf": 0.11}, "Ho": {"effective_coordination_number": 5.59, "oxygen_bond_angstrom": 2.253, "share_of_its_oxygens_on_Si": 0.41, "share_of_its_oxygens_on_Hf": 0.76}}, "Si_O_Si_bridges": 39, "oxygens_on_one_Si": 18, "O_O_bonds": 0}, "structure_from_the_learned_potentials": {"cell_angstrom": [10.5, 10.5, 29.0], "elements": "O O O O O O Si O Si Si Si O O O O O Si Si Si O O O O O O Si Si Si O O O Si O O O O Si O O O O Si O O O O Si Si O O Si Si O O Si O O O O O Si Si Si Si O O O Si O O O Si O O Hf O O Hf Hf Hf O O O Hf O O O O Hf O O O Hf O O Hf O O O O Hf O Hf O O Hf O O O O O O Hf Hf Hf O Hf Hf O O O Hf Hf O Hf O O O Hf O Hf O O O O O O O O Hf Hf O O Hf O Ho O O O O O O O O O O O Ho Ho Ho O Ce Ho Ho Ce", "tags": "010001100100101110101101100111011110100001101111011100001100000110101010222211121121122122122121222111221222211122111111122211121211212121222211111111111111111111111", "positions_angstrom": [[2.609, 7.785, 8.119], [6.625, 6.002, 12.251], [5.663, 5.964, 8.336], [4.306, 8.141, 6.171], [8.296, 1.01, 6.008], [4.217, 5.214, 11.915], [10.096, 1.28, 13.892], [8.242, 5.737, 7.331], [5.286, 4.387, 8.27], [6.089, 2.252, 13.582], [10.488, 8.053, 6.285], [6.395, 3.799, 7.26], [2.066, 0.693, 10.928], [2.153, 3.563, 5.551], [5.333, 3.886, 9.808], [1.357, 10.043, 8.828], [9.583, 4.198, 12.73], [8.825, 5.439, 5.845], [1.31, 8.426, 8.851], [3.838, 4.085, 7.608], [4.474, 1.22, 9.709], [8.732, 4.676, 11.411], [0.274, 1.742, 5.841], [5.922, 3.264, 12.306], [9.938, 10.263, 10.616], [6.728, 1.001, 6.338], [0.624, 3.317, 6.085], [4.332, 7.961, 14.888], [7.689, 6.658, 9.758], [9.812, 1.585, 15.478], [6.477, 1.127, 7.966], [5.615, 0.327, 9.077], [9.094, 10.464, 13.713], [6.445, 10.346, 10.41], [3.459, 2.834, 11.413], [6.797, 8.0, 7.355], [1.046, 3.337, 9.138], [1.538, 8.068, 5.767], [9.853, 0.628, 8.035], [2.889, 5.972, 6.096], [6.051, 10.086, 5.914], [7.978, 6.148, 11.327], [0.122, 2.18, 9.816], [4.785, 4.361, 5.191], [2.438, 2.508, 9.017], [1.239, 4.701, 9.991], [3.076, 1.736, 10.267], [0.154, 0.559, 9.432], [9.567, 6.902, 5.547], [0.591, 4.83, 12.731], [5.767, 10.081, 11.949], [5.25, 5.837, 13.086], [9.976, 4.324, 5.515], [4.895, 9.647, 8.235], [7.15, 6.618, 8.148], [6.222, 2.207, 5.354], [9.004, 7.194, 12.062], [1.415, 7.936, 10.401], [7.487, 4.775, 5.082], [0.604, 3.731, 7.639], [3.409, 4.463, 6.074], [5.507, 8.925, 6.917], [6.265, 3.812, 5.64], [4.759, 3.766, 11.31], [7.233, 0.518, 16.468], [0.049, 7.833, 7.937], [3.324, 7.188, 15.947], [2.859, 7.511, 6.535], [8.986, 4.955, 14.038], [9.984, 9.557, 5.936], [6.582, 8.814, 12.413], [9.77, 0.587, 6.428], [8.889, 3.603, 21.904], [1.896, 8.854, 21.911], [7.14, 10.267, 22.39], [3.64, 1.208, 23.918], [0.082, 4.504, 20.225], [2.059, 8.854, 16.238], [2.011, 3.721, 19.761], [5.391, 2.355, 23.492], [0.223, 7.338, 19.944], [7.106, 2.855, 14.714], [3.645, 8.899, 23.869], [3.501, 1.191, 18.575], [7.144, 4.749, 20.294], [1.893, 6.132, 22.102], [7.142, 6.458, 23.914], [0.2, 9.913, 20.241], [7.141, 5.017, 22.388], [1.892, 3.604, 21.907], [1.753, 2.106, 18.7], [5.394, 3.601, 21.905], [3.641, 10.267, 22.393], [5.636, 7.533, 18.416], [8.891, 8.852, 21.908], [8.933, 9.984, 15.861], [0.143, 6.458, 23.916], [5.39, 0.88, 22.104], [7.142, 1.209, 23.914], [6.779, 2.597, 18.891], [10.392, 5.893, 18.321], [10.176, 5.928, 16.314], [8.89, 2.355, 23.489], [3.643, 3.65, 23.863], [3.421, 9.33, 14.627], [1.894, 7.603, 23.494], [1.892, 0.882, 22.103], [0.141, 1.21, 23.916], [3.643, 6.456, 23.914], [3.66, 4.99, 20.227], [8.643, 7.084, 18.546], [4.592, 2.131, 17.1], [0.142, 10.268, 22.392], [3.642, 5.017, 22.388], [9.13, 8.682, 19.729], [3.954, 2.532, 19.959], [5.393, 3.895, 19.638], [5.513, 3.714, 15.993], [9.314, 4.179, 18.054], [3.439, 10.183, 20.134], [5.156, 4.991, 14.46], [5.392, 7.604, 23.49], [1.892, 2.354, 23.492], [0.141, 8.9, 23.867], [5.187, 8.913, 19.736], [3.553, 7.681, 19.946], [5.394, 10.454, 18.412], [8.892, 0.879, 22.101], [1.786, 8.652, 19.864], [5.39, 8.852, 21.905], [7.4, 0.663, 18.52], [7.216, 9.727, 20.132], [5.392, 6.129, 22.099], [4.178, 9.968, 11.978], [7.139, 8.9, 23.864], [4.898, 4.662, 17.782], [7.142, 3.651, 23.866], [4.805, 2.087, 14.564], [0.139, 3.651, 23.863], [0.141, 5.019, 22.389], [8.892, 7.604, 23.493], [8.892, 6.131, 22.102], [8.969, 1.536, 19.422], [8.691, 3.41, 19.767], [6.37, 0.803, 12.9], [9.988, 6.98, 14.418], [8.327, 8.159, 15.371], [9.642, 2.588, 12.997], [4.514, 7.235, 13.459], [1.715, 7.911, 17.947], [1.782, 5.084, 18.286], [1.079, 0.742, 13.548], [7.123, 4.861, 16.433], [5.626, 8.448, 15.689], [2.995, 10.324, 17.091], [1.325, 7.618, 13.128], [0.266, 9.043, 15.544], [8.933, 3.801, 15.885], [3.584, 6.371, 18.191], [7.15, 7.015, 16.9], [8.897, 9.718, 17.944], [1.751, 6.083, 11.534], [8.557, 9.334, 11.883], [5.025, 0.256, 15.946], [2.098, 9.707, 12.451]]}, "structure_after_r2SCAN": {"cell_angstrom": [10.5, 10.5, 29.0], "elements": "O O O O O O Si O Si Si Si O O O O O Si Si Si O O O O O O Si Si Si O O O Si O O O O Si O O O O Si O O O O Si Si O O Si Si O O Si O O O O O Si Si Si Si O O O Si O O O Si O O Hf O O Hf Hf Hf O O O Hf O O O O Hf O O O Hf O O Hf O O O O Hf O Hf O O Hf O O O O O O Hf Hf Hf O Hf Hf O O O Hf Hf O Hf O O O Hf O Hf O O O O O O O O Hf Hf O O Hf O Ho O O O O O O O O O O O Ho Ho Ho O Ce Ho Ho Ce", "tags": "010001100100101110101101100111011110100001101111011100001100000110101010222211121121122122122121222111221222211122111111122211121211212121222211111111111111111111111", "positions_angstrom": [[2.609, 7.785, 8.119], [6.559, 5.918, 12.106], [5.663, 5.964, 8.336], [4.306, 8.141, 6.171], [8.296, 1.01, 6.008], [4.182, 5.104, 11.767], [9.914, 1.186, 13.641], [8.242, 5.737, 7.331], [5.286, 4.387, 8.27], [5.933, 2.095, 13.455], [10.488, 8.053, 6.285], [6.395, 3.799, 7.26], [1.967, 0.693, 10.798], [2.153, 3.563, 5.551], [5.351, 3.806, 9.756], [1.376, 10.027, 8.748], [9.458, 4.141, 12.527], [8.825, 5.439, 5.845], [1.31, 8.418, 8.835], [3.838, 4.085, 7.608], [4.469, 1.192, 9.71], [8.682, 4.666, 11.177], [0.274, 1.742, 5.841], [5.899, 3.068, 12.149], [10.004, 10.194, 10.579], [6.728, 1.001, 6.338], [0.624, 3.317, 6.085], [4.132, 7.882, 14.624], [7.679, 6.76, 9.72], [9.577, 1.457, 15.213], [6.477, 1.127, 7.966], [5.618, 0.322, 9.063], [8.912, 10.389, 13.367], [6.44, 10.306, 10.391], [3.388, 2.781, 11.34], [6.797, 8.0, 7.355], [1.052, 3.314, 9.115], [1.538, 8.068, 5.767], [9.853, 0.628, 8.035], [2.889, 5.972, 6.096], [6.051, 10.086, 5.914], [7.925, 6.128, 11.235], [0.114, 2.181, 9.802], [4.785, 4.361, 5.191], [2.422, 2.456, 8.921], [1.295, 4.67, 9.971], [3.04, 1.694, 10.185], [0.208, 0.55, 9.416], [9.567, 6.902, 5.547], [0.452, 4.809, 12.613], [5.606, 9.889, 11.852], [5.172, 5.794, 12.913], [9.976, 4.324, 5.515], [4.895, 9.647, 8.235], [7.15, 6.618, 8.148], [6.222, 2.207, 5.354], [8.916, 7.184, 11.991], [1.393, 7.923, 10.389], [7.487, 4.775, 5.082], [0.604, 3.731, 7.639], [3.409, 4.463, 6.074], [5.507, 8.925, 6.917], [6.265, 3.812, 5.64], [4.729, 3.648, 11.222], [6.959, 0.386, 16.12], [0.049, 7.833, 7.937], [3.126, 7.091, 15.655], [2.859, 7.511, 6.535], [8.755, 4.878, 13.78], [9.984, 9.557, 5.936], [6.459, 8.631, 12.25], [9.77, 0.587, 6.428], [8.642, 3.489, 21.531], [1.649, 8.74, 21.538], [6.892, 10.153, 22.016], [3.392, 1.094, 23.545], [-0.155, 4.42, 19.87], [1.805, 8.718, 15.915], [1.766, 3.613, 19.405], [5.144, 2.24, 23.119], [-0.021, 7.245, 19.628], [6.959, 2.694, 14.56], [3.397, 8.785, 23.496], [3.205, 1.083, 18.255], [6.888, 4.644, 19.926], [1.645, 6.018, 21.728], [6.895, 6.344, 23.54], [-0.047, 9.818, 19.854], [6.893, 4.903, 22.015], [1.644, 3.49, 21.534], [1.473, 2.011, 18.34], [5.147, 3.487, 21.532], [3.393, 10.152, 22.02], [5.409, 7.411, 18.088], [8.643, 8.738, 21.534], [8.668, 9.867, 15.544], [-0.105, 6.344, 23.542], [5.142, 0.766, 21.73], [6.894, 1.095, 23.541], [6.525, 2.516, 18.464], [10.2, 5.813, 17.995], [10.004, 5.8, 15.995], [8.643, 2.241, 23.116], [3.395, 3.535, 23.49], [3.23, 9.255, 14.353], [1.646, 7.489, 23.12], [1.644, 0.767, 21.73], [-0.107, 1.095, 23.543], [3.396, 6.342, 23.541], [3.427, 4.9, 19.855], [8.427, 6.996, 18.177], [4.323, 2.019, 16.833], [-0.106, 10.154, 22.019], [3.394, 4.903, 22.014], [8.881, 8.585, 19.377], [3.678, 2.428, 19.623], [5.142, 3.773, 19.302], [5.344, 3.61, 15.79], [9.138, 4.077, 17.718], [3.194, 10.077, 19.788], [5.08, 4.973, 14.288], [5.145, 7.49, 23.116], [1.644, 2.24, 23.118], [-0.107, 8.786, 23.494], [4.942, 8.807, 19.369], [3.295, 7.59, 19.558], [5.136, 10.336, 18.036], [8.644, 0.764, 21.728], [1.529, 8.552, 19.494], [5.142, 8.738, 21.531], [7.144, 0.566, 18.164], [6.964, 9.629, 19.769], [5.145, 6.015, 21.726], [4.025, 9.748, 11.71], [6.891, 8.786, 23.491], [4.672, 4.594, 17.464], [6.894, 3.537, 23.492], [4.589, 2.078, 14.355], [-0.109, 3.537, 23.489], [-0.106, 4.905, 22.016], [8.644, 7.49, 23.119], [8.645, 6.017, 21.728], [8.691, 1.442, 19.087], [8.441, 3.324, 19.395], [6.072, 0.566, 12.921], [9.777, 6.894, 14.176], [8.109, 8.022, 15.095], [9.522, 2.531, 12.768], [4.317, 7.146, 13.191], [1.403, 7.734, 17.585], [1.571, 4.971, 17.935], [0.92, 0.662, 13.367], [6.972, 4.733, 16.216], [5.427, 8.365, 15.407], [2.708, 10.17, 16.81], [1.247, 7.508, 13.039], [0.021, 8.95, 15.22], [8.764, 3.697, 15.606], [3.342, 6.261, 17.859], [6.914, 6.879, 16.597], [8.653, 9.637, 17.599], [1.777, 6.016, 11.539], [8.389, 9.261, 11.576], [4.774, 0.16, 15.683], [1.904, 9.633, 12.251]]}, "notes_on_the_results": {"known_limit": "Where our DFT code holds a lanthanide's 4f shell in the core, it uses pslibrary's PAW files with an added f projector. That projector was set by agreement with VASP, so a repeat in VASP isn't wholly independent. "}, "run_times": ["melt and quench of 2 cells with the learned potential PET-MAD, 64 runs (165 atoms): 2,097 to 5,542 s each on 4 vCPUs (AMD EPYC, Intel Xeon).", "r²SCAN relaxation in our DFT code, 128 runs (165 atoms): 341 to 6,477 s each on 16 vCPUs (AMD EPYC, Intel Xeon).", "HSE06 single point in our DFT code, 4 runs (165 atoms): 601 to 777 s each on 16 vCPUs (AMD EPYC)."]}